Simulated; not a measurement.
{"formula": "MnCoPd6", "space_group": "P4/mmm", "property": "magnetic ground state among collinear orders", "method": {"name": "r²SCAN", "program": "dft", "known_error": "On metals of V to Ni other than oxides and halides in our tests, it told rightly whether a magnet has a net moment or is an antiferromagnet in 82 of 96, made strong magnets' net moments 14% too large on average, and gave moments to 13 of 22 that have no magnetic order. Its competing phases and elements may have used any of our builds. Put on one zero, their energies agreed within 0.13 meV per atom in nine of ten, but about one magnetic run in fifty ended in another state."}, "notes": ["The moments are spins alone, and a site's is that within a sphere whose radius is about 0.4 of its atom's shortest bond.", "A label such as Pd1 counts that element's sites, in the structure's order.", "Moments that are too large can reverse the polarisation's sign, as they do in iron.", "r²SCAN puts the magnetic metals Cr, Fe and Co too low in energy beside many of their compounds, so one that has been made can seem unstable, most of all where that element is among its competing phases.", "In our tests r²SCAN made most magnetic metals' net moments too large, a few by over half. A weak moment can be several times too large, and even a large one may not be real."], "caution": "Some of these results are doubtful; see the notes after them.", "values": {"magnetic_order": "ferromagnetic", "kind_of_order_is_decided_in_this_method": true, "net_moment_μB_per_formula_unit": 8.21, "magnetisation_T": 0.82, "site_moments_μB": {"Mn": 4.15, "Co": 2.34, "Pd1": 0.3, "Pd2": 0.36, "Pd3": 0.31}, "spin_polarisation_at_fermi_level_percent": -53, "list_of_orders": [{"order": "parallel spins", "energy_meV_per_magnetic_atom": 0}, {"order": "spins opposed in all of the Mn–Mn pairs at 3.86 Å and none of the Co–Mn pairs at 3.90 Å", "energy_meV_per_magnetic_atom": 12.9}, {"order": "spins opposed in half of the Mn–Mn pairs at 3.86 Å and 1/4 of the Co–Mn pairs at 3.90 Å", "energy_meV_per_magnetic_atom": 31}, {"order": "Co opposed to Mn (spins opposed in none of the Mn–Mn pairs at 3.86 Å and all of the Co–Mn pairs at 3.90 Å)", "energy_meV_per_magnetic_atom": 78}]}, "structure": {"cell": {"a": 3.858, "c": 7.802}, "sites": [["Mn", "1a", 0, 0, 0], ["Co", "1b", 0, 0, 0.5], ["Pd", "1c", 0.5, 0.5, 0], ["Pd", "1d", 0.5, 0.5, 0.5], ["Pd", "4i", 0, 0.5, 0.2539]], "relaxed_in": "r²SCAN", "starting_structure": "a calculated one from the Alexandria database"}, "ground_state": {"method": "r²SCAN", "program": "dft", "energy_above_hull_meV_per_atom": 22}, "notes_on_the_results": {"notes": ["By their coarse meshes of k-points, the list's energies can be several meV off.", "The polarisation is averaged over about 0.1 eV, and is negative since it favours the minority spin.", "This is the lowest state found from 14 collinear starts. The list's distances and energies, per Mn or Co atom, are from rougher runs with fewer k-points, on the structure relaxed from parallel spins. With the full k-points, and relaxed only where that promised a gain, the best other state lies 23 meV per Mn or Co atom higher. The list leaves out further states, from +35 up."]}}